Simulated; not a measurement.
{"formula": "Y5CS5", "space_group": "C2/m", "property": "plasma frequency and Fermi velocity", "method": {"name": "r²SCAN", "program": "The DFT code and BoltzTraP2 26.3.1", "known_error": "In our tests on 28 metals, its plasma frequencies missed the measured ones by 13% in the median and were mostly too high, most of all in the magnets Fe and FeSn, at 1.7 and 2.6 times the measured."}, "notes": ["BoltzTraP2 interpolated the bands from 1813 irreducible k-points. The sums over the Fermi surface are at 300 K, without spin–orbit coupling. The plasma frequency is Drude's, unscreened. All electrons are taken to have one mean free path λ, which isn't calculated. Correlations that make electrons heavier are left out."], "values": {"plasma_frequency_eV": 2.91, "rms_fermi_velocity_1e5_m_per_s": 6.04, "resistivity_times_mean_free_path_1e-16_ohm_m2": 35.7, "lowest_plasma_frequency_eV": 2.63, "highest_plasma_frequency_eV": 3.29, "resistivity_times_mean_free_path_along_best_axis_1e-16_ohm_m2": 28.5, "resistivity_times_mean_free_path_along_worst_axis_1e-16_ohm_m2": 43.5}, "structure": {"cell": {"a": 12.296, "b": 5.447, "c": 7.667, "beta": 108.57}, "sites": [["Y", "2a", 0, 0, 0], ["Y", "4i", 0.3452, 0, 0.6857], ["Y", "4i", 0.351, 0, 0.1612], ["C", "2b", 0, 0.5, 0], ["S", "2d", 0, 0.5, 0.5], ["S", "4i", 0.1692, 0, 0.8371], ["S", "4i", 0.1758, 0, 0.3306]], "relaxed_in": "r²SCAN", "starting_structure": "a calculated one from the Alexandria database"}, "ground_state": {"method": "r²SCAN", "program": "dft", "energy_above_hull_meV_per_atom": 19, "magnetic_order": "none"}, "notes_on_the_results": {"notes": ["The plasma frequency is 3.29 eV along b, 2.76 at 9° from [101] and 2.63 at 19° from [10−1], with a root mean square of 2.91. On their own k-mesh, these sums have 0.20 states per eV and atom at the Fermi level.", "The resistivity times λ is 28.5 × 10⁻¹⁶ Ω m² along b, 38.4 at 3° from [101] and 43.5 at 20° from c, with a harmonic mean of 35.7.", "The remaining notes are on the crystal's structure and ground state.", "The ground state's Fermi level lies about 0.8 eV above a gap of about 0.7 eV, with 1 electron between them for every 11 atoms."]}, "run_times": {"this_property": ["r²SCAN single point with band energies, 7 runs (11 atoms, 200 k-points): from 10 s (bands at 86 k-points) to 30 s (bands at 1,813 k-points) on 16 vCPUs (AMD EPYC), summing to 2.1 min.", "BoltzTraP2, band interpolation and Boltzmann transport, 4 runs (11 atoms, 3 bands): from 3 s (86 irreducible k-points) to 15 s (1,813 irreducible k-points) on 4 vCPUs (AMD EPYC), summing to 26 s.", "Together these used 35 vCPU-minutes."]}}